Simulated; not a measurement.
{"formula": "KBH4", "space_group": "P4_2/nmc", "property": "relaxed structure and ground state", "method": {"name": "BLYP", "program": "dft", "in_general": "The crystal is relaxed with density functional theory in a plane-wave PAW code, using BLYP, a GGA functional, with spin. DFT starts from a learned potential's guess (PET-MAD or PET-OMat) where that lies near the starting structure, and from the starting structure too where the guess goes far. A few collinear magnetic orders are tried wherever a moment survives, and the relaxation keeps the starting symmetry unless such an order lowers it. All this is at 0 K, for perfectly ordered crystals, without zero-point energy, spin–orbit coupling, a Hubbard U or long-range dispersion forces.", "caveats": ["At room temperature it is cubic, with its BH₄ ions oriented at random. This is the ordered tetragonal form that it takes when cold."]}, "structure": {"origin_choice": 2, "cell": {"a": 4.828, "c": 6.765}, "sites": [["K", "2a", 0.75, 0.25, 0.75], ["B", "2b", 0.75, 0.25, 0.25], ["H", "8g", 0.25, 0.5427, 0.6456]], "relaxed_in": "BLYP", "starting_structure": "a measured one, of the deuterated compound, from the Crystallography Open Database", "before_relaxation": {"space_group": "P4_2/nmc", "origin_choice": 2, "cell": {"a": 4.684, "c": 6.571}, "sites": [["K", "2a", 0.75, 0.25, 0.75], ["B", "2b", 0.75, 0.25, 0.25], ["H", "8g", 0.25, 0.54, 0.644]]}}, "values": {"volume_Å3_per_atom": 13.14, "density_g_per_cm3": 1.14, "formation_energy_eV_per_atom": -0.456, "band_gap_eV": 6.25, "least_direct_gap_eV": 6.26, "magnetic_order": "none"}, "measured": ["Measured at an unlisted temperature: a = 4.684 Å and c = 6.571 Å (Renaudin et al., Journal of Alloys and Compounds 375, 98, 2004; COD 1533050). That crystal had deuterium in place of hydrogen. The relaxed volume is 9.4% larger. In the measured cell, the relaxed fractional coordinates put every atom within 0.02 Å of its measured place."], "notes_on_the_results": {"notes": ["Relaxed KBH₄: space group P4_2/nmc, 12 atoms in the primitive cell, 13.14 Å³ per atom, 1.14 g/cm³", "Neighbours: K has 12 H (4 at 2.86 and 8 at 2.89 Å). B has 4 H at 1.22 Å. H has 1 B at 1.22 Å and 3 K (1 at 2.86 and 2 at 2.89 Å).", "Formation energy: −0.456 eV per atom, from bcc K (space group Im-3m), α-rhombohedral B (space group R-3m) and H₂ molecules.", "Magnetism: no moments survive from a start with parallel spins.", "Band gap (BLYP): 6.25 eV, indirect, from Γ to a point near k = (0, 0, 0.18). At their nearest, the two edges' k-points lie 0.17 Å⁻¹ apart. The least direct gap is 6.26 eV, at a point near k = (0, 0, 0.16). Here k is in the reciprocal axes of the conventional cell."]}, "run_times": {"this_calculation": ["BLYP single point (12 atoms, 64 k-points, spin-polarised): 3 s on 4 vCPUs (AMD EPYC).", "BLYP relaxation, 3 runs (12 atoms): from 4 s (64 k-points, 6 steps) to 4 s (256 k-points, 2 steps) on 4 vCPUs (AMD EPYC), summing to 12 s.", "BLYP single point with band energies, 2 runs (12 atoms, 64 k-points): 3 s (bands at 10 k-points) and 4 s (bands at 62 k-points) on 4 vCPUs (AMD EPYC).", "Together these used 88 vCPU-seconds."]}}